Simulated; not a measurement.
{"material": "amorphous SiO₂/largely crystalline HfO₂ with an oxide layer of 50% Ag and 50% Sn", "family": "dipole layers between amorphous silica and largely crystalline hafnia", "design": {"dopant": "Ag", "codopant": "Sn", "share": 50}, "added_cations_1e14_per_cm2": {"Ag": 3.63, "Sn": 3.63}, "method": "Learned potentials made this structure. NEP89 quenched the two films, and PET-MAD relaxed them, and then, with every mass set to 25 u, melted the middle of the stack at 5000 K, held it at 3200 K for 4.5 ps, cooled it to 1400 K in 9 ps and then to 100 K, and relaxed it. r²SCAN at 500 eV (PAW, Γ point, dipole correction) then relaxed it for up to 12 steps, towards 0.12 eV/Å. Atoms tagged 0 stayed where the potentials put them, and those tagged 2 moved as one body. The undoped stacks' and crystalline oxides' values were calculated beforehand in the DFT code, with the same PAW files. A threshold shift is the vacuum step of a blank, which is the same stack with a layer of HfO₂, less this stack's.", "check_against_measurements": "This method missed its check: for six elements, differences between mean shifts were 0.32 V off, where 0.25 was allowed and predicting no change gives 0.44. That supports a large change's direction, and not its size. The other quantities are unchecked. No measured shift was compared for Ag. No measured shift was compared for Sn.", "limits": "There is no silicon channel, gate metal or fixed charge, and the layer was put at the interface by hand. The potentials have no explicit long-range electrostatics. PET-MAD's energies favour large dipoles more than r²SCAN's do, so it probably exaggerates differences between layers. The slab's free faces can set its gap. The melt's height is fixed by an assumed volume for each oxide, which the added thickness mostly repeats.", "note": "This is one small glass. Its step scatters from glass to glass by 0.6 to 1.2 V, depending on the layer, so only the mean of many is a prediction. A state's shares are as the DFT code divides it among the atoms, and another division would give other shares.", "zero_of_the_shifts": "The blank only adds HfO₂ to HfO₂, which should shift nothing, yet its vacuum step lies 0.26 ± 0.05 V from that of the stack with no layer, for an unknown cause. So the zero of these shifts is unsure by about that much, and those from the blank were mostly more negative than the measured ones.", "threshold_shift_of_all_cells_V": {"mean": -0.548, "standard_error": 0.089, "cells": 108, "mean_from_the_stack_with_no_layer": -0.274}, "r2SCAN": {"vacuum_step_hafnia_less_silica_eV": -0.454, "slab_gap_eV": 0.297, "highest_filled_state_shares": {"O": 0.53, "Si": 0.01, "Hf": 0.02, "Ag": 0.39, "Sn": 0.06}, "lowest_empty_state_shares": {"O": 0.63, "Si": 0.01, "Hf": 0.02, "Ag": 0.33, "Sn": 0.01}, "threshold_shift_V": -0.897, "largest_force_left_eV_per_angstrom": 0.364, "dopants": {"Ag": {"effective_coordination_number": 3.48, "oxygen_bond_angstrom": 2.275, "share_of_its_oxygens_on_Si": 0.6, "share_of_its_oxygens_on_Hf": 0.47}, "Sn": {"effective_coordination_number": 4.34, "oxygen_bond_angstrom": 2.05, "share_of_its_oxygens_on_Si": 0.32, "share_of_its_oxygens_on_Hf": 0.68}}, "Si_O_Si_bridges": 44, "oxygens_on_one_Si": 8, "O_O_bonds": 0}, "structure_from_the_learned_potentials": {"cell_angstrom": [10.5, 10.5, 29.0], "elements": "O O O O Si O O Si O Si O Si O O O O O Si Si O O Si Si Si O Si O O O Si O O O Si Si O O O Si O Si O O Si O Si O O Si O O O O O Si O O O O O O Si O Si Si O O O Si O O Si O O Hf O O O O O Hf O Hf Hf O O O Hf Hf O Hf Hf O O Hf Hf O O O O O O O O O Hf O O Hf Hf O O O O O O O Hf O O O Hf Hf Hf O Hf Hf O O O Hf O O O Hf O O O Hf O Hf O Hf O O Ag Sn O O Sn O O O Ag O Sn O Sn O Ag O Ag", "tags": "111010101100111010101010011111110101000001110000000000011001110011110001112212122212112122222111111122121221212212112121112111222212211221112122111111111111111111", "positions_angstrom": [[2.921, 5.271, 11.677], [7.673, 8.148, 9.82], [10.321, 1.525, 11.8], [5.884, 2.443, 5.586], [0.041, 10.375, 11.237], [0.564, 1.267, 5.501], [6.846, 6.619, 13.186], [8.22, 1.629, 8.387], [8.846, 5.885, 9.17], [3.987, 5.103, 10.51], [4.979, 0.571, 7.352], [3.121, 4.092, 7.769], [6.466, 9.866, 11.391], [0.782, 9.552, 9.97], [9.011, 10.209, 10.735], [8.508, 2.124, 5.347], [2.534, 10.014, 14.401], [9.2, 8.319, 5.964], [1.342, 8.213, 9.189], [8.0, 7.351, 5.358], [5.61, 1.252, 9.664], [5.835, 0.018, 8.605], [7.877, 9.147, 11.095], [1.862, 1.843, 8.864], [3.276, 1.653, 5.718], [4.336, 7.738, 9.17], [4.592, 1.283, 11.98], [3.202, 4.958, 9.11], [9.227, 6.042, 11.732], [9.956, 5.742, 10.33], [8.537, 2.259, 9.858], [0.596, 6.856, 9.839], [7.012, 6.582, 7.635], [8.442, 6.865, 12.903], [3.934, 6.487, 6.256], [2.887, 8.178, 9.708], [9.583, 1.3, 7.583], [5.411, 6.386, 5.562], [4.66, 1.943, 6.536], [0.157, 7.94, 5.314], [6.974, 6.236, 6.033], [0.602, 9.687, 12.574], [3.059, 1.893, 9.929], [9.985, 2.554, 10.536], [1.915, 0.639, 7.772], [9.534, 1.0, 5.98], [1.792, 3.168, 7.901], [2.84, 7.321, 5.397], [8.152, 7.243, 8.595], [7.395, 0.229, 8.198], [2.162, 9.77, 5.511], [4.149, 7.168, 7.698], [7.429, 4.682, 5.715], [3.195, 5.057, 6.481], [1.643, 8.293, 5.894], [5.278, 9.795, 13.618], [4.84, 6.551, 10.245], [9.048, 9.944, 5.713], [7.467, 2.858, 7.628], [8.458, 8.399, 12.376], [4.843, 3.693, 10.722], [5.877, 0.389, 12.58], [4.41, 3.12, 7.625], [1.981, 0.748, 6.127], [4.545, 2.065, 10.565], [0.492, 1.73, 9.598], [5.302, 9.053, 9.036], [10.37, 4.141, 10.513], [7.337, 3.072, 6.02], [9.196, 7.953, 7.567], [1.437, 8.235, 7.491], [1.447, 8.988, 13.804], [6.777, 4.498, 15.154], [0.532, 8.681, 20.031], [2.283, 0.551, 23.258], [0.531, 6.949, 23.682], [4.021, 3.858, 19.939], [2.287, 9.797, 21.673], [1.45, 3.706, 17.631], [5.784, 9.805, 21.67], [9.282, 0.552, 23.256], [5.784, 7.278, 21.871], [0.341, 2.011, 18.38], [5.783, 0.554, 23.254], [9.307, 3.582, 17.881], [8.2, 9.366, 15.442], [5.783, 2.028, 21.864], [7.669, 3.343, 16.502], [7.535, 8.391, 22.154], [7.534, 4.509, 23.627], [5.783, 5.804, 23.259], [0.535, 3.137, 22.156], [4.035, 4.508, 23.63], [0.483, 5.754, 19.674], [6.039, 6.31, 15.023], [7.682, 10.412, 17.026], [7.563, 8.582, 20.101], [7.805, 5.851, 19.435], [9.247, 6.604, 14.237], [10.144, 6.246, 16.816], [0.534, 4.507, 23.627], [9.284, 7.273, 21.861], [8.906, 8.6, 17.877], [7.537, 6.951, 23.681], [7.381, 6.892, 16.452], [7.534, 3.141, 22.153], [2.284, 7.27, 21.868], [2.566, 8.997, 17.821], [4.032, 8.389, 22.157], [9.36, 4.672, 19.621], [7.534, 9.759, 23.629], [0.532, 9.756, 23.624], [7.553, 3.423, 20.134], [2.284, 2.02, 21.866], [1.444, 4.858, 14.597], [4.087, 8.599, 19.925], [4.032, 6.95, 23.686], [5.922, 4.533, 19.498], [9.285, 2.023, 21.866], [1.978, 1.033, 17.88], [6.238, 3.811, 17.746], [3.957, 7.589, 17.95], [4.033, 3.14, 22.155], [7.238, 7.431, 18.433], [2.85, 6.04, 18.163], [2.325, 10.143, 19.47], [2.283, 5.8, 23.259], [5.783, 4.556, 21.672], [4.033, 1.7, 23.682], [4.035, 9.758, 23.631], [2.133, 4.674, 19.371], [7.532, 1.702, 23.679], [9.281, 9.8, 21.671], [0.442, 0.652, 19.865], [9.429, 9.775, 19.551], [9.284, 4.55, 21.669], [0.534, 1.698, 23.685], [0.52, 3.232, 20.026], [0.319, 4.565, 16.18], [5.474, 6.442, 18.74], [9.283, 5.803, 23.253], [7.435, 0.432, 19.113], [0.534, 8.386, 22.153], [2.286, 4.549, 21.674], [0.486, 8.614, 15.062], [8.897, 2.038, 13.787], [9.277, 7.756, 15.877], [5.993, 9.11, 17.86], [6.936, 1.482, 13.002], [5.672, 10.127, 19.644], [4.48, 5.385, 14.085], [4.571, 7.612, 15.918], [4.039, 0.708, 19.655], [4.879, 7.907, 12.405], [2.237, 7.702, 13.155], [4.302, 9.911, 15.477], [9.514, 0.605, 17.671], [2.685, 5.834, 13.557], [9.483, 3.376, 15.366], [5.862, 3.41, 13.421], [7.097, 1.531, 16.136], [1.119, 10.17, 16.488]]}, "structure_after_r2SCAN": {"cell_angstrom": [10.5, 10.5, 29.0], "elements": "O O O O Si O O Si O Si O Si O O O O O Si Si O O Si Si Si O Si O O O Si O O O Si Si O O O Si O Si O O Si O Si O O Si O O O O O Si O O O O O O Si O Si Si O O O Si O O Si O O Hf O O O O O Hf O Hf Hf O O O Hf Hf O Hf Hf O O Hf Hf O O O O O O O O O Hf O O Hf Hf O O O O O O O Hf O O O Hf Hf Hf O Hf Hf O O O Hf O O O Hf O O O Hf O Hf O Hf O O Ag Sn O O Sn O O O Ag O Sn O Sn O Ag O Ag", "tags": "111010101100111010101010011111110101000001110000000000011001110011110001112212122212112122222111111122121221212212112121112111222212211221112122111111111111111111", "positions_angstrom": [[2.857, 5.284, 11.643], [7.705, 8.167, 9.814], [10.354, 1.569, 11.814], [5.884, 2.443, 5.586], [0.102, 10.41, 11.28], [0.564, 1.267, 5.501], [7.266, 6.442, 13.404], [8.22, 1.629, 8.387], [8.851, 5.901, 9.202], [3.973, 5.109, 10.511], [4.979, 0.571, 7.352], [3.121, 4.092, 7.769], [6.511, 9.869, 11.342], [0.833, 9.536, 10.038], [9.075, 10.22, 10.774], [8.508, 2.124, 5.347], [2.632, 9.974, 14.644], [9.2, 8.319, 5.964], [1.377, 8.225, 9.186], [8.0, 7.351, 5.358], [5.603, 1.264, 9.653], [5.835, 0.018, 8.605], [7.93, 9.158, 11.083], [1.862, 1.843, 8.864], [3.276, 1.653, 5.718], [4.355, 7.734, 9.169], [4.654, 1.29, 11.989], [3.201, 4.949, 9.112], [9.448, 6.066, 11.742], [10.034, 5.739, 10.284], [8.543, 2.252, 9.862], [0.658, 6.839, 9.767], [7.012, 6.582, 7.635], [8.745, 6.899, 12.936], [3.934, 6.487, 6.256], [2.919, 8.194, 9.707], [9.583, 1.3, 7.583], [5.411, 6.386, 5.562], [4.66, 1.943, 6.536], [0.157, 7.94, 5.314], [6.974, 6.236, 6.033], [0.712, 9.812, 12.661], [3.053, 1.895, 9.946], [10.001, 2.549, 10.522], [1.915, 0.639, 7.772], [9.534, 1.0, 5.98], [1.792, 3.168, 7.901], [2.84, 7.321, 5.397], [8.152, 7.243, 8.595], [7.395, 0.229, 8.198], [2.162, 9.77, 5.511], [4.149, 7.168, 7.698], [7.429, 4.682, 5.715], [3.195, 5.057, 6.481], [1.643, 8.293, 5.894], [5.277, 9.71, 13.535], [4.854, 6.532, 10.235], [9.048, 9.944, 5.713], [7.467, 2.858, 7.628], [8.483, 8.394, 12.367], [4.827, 3.698, 10.758], [5.914, 0.344, 12.558], [4.41, 3.12, 7.625], [1.981, 0.748, 6.127], [4.545, 2.064, 10.571], [0.497, 1.691, 9.6], [5.324, 9.044, 9.025], [10.399, 4.126, 10.451], [7.337, 3.072, 6.02], [9.196, 7.953, 7.567], [1.437, 8.235, 7.491], [1.497, 9.075, 13.897], [6.541, 4.359, 15.273], [0.838, 8.574, 20.091], [2.561, 0.475, 23.324], [0.809, 6.874, 23.748], [4.291, 3.79, 19.991], [2.565, 9.722, 21.74], [1.716, 3.607, 17.668], [6.062, 9.729, 21.736], [9.56, 0.476, 23.322], [6.062, 7.202, 21.937], [0.57, 2.01, 18.374], [6.061, 0.479, 23.321], [9.576, 3.508, 17.859], [8.177, 9.178, 15.496], [6.061, 1.952, 21.931], [7.827, 3.376, 16.489], [7.813, 8.316, 22.22], [7.812, 4.434, 23.693], [6.061, 5.729, 23.325], [0.813, 3.062, 22.222], [4.313, 4.433, 23.697], [0.716, 5.635, 19.698], [6.184, 6.26, 15.09], [7.982, 10.384, 17.028], [7.807, 8.525, 20.136], [8.094, 5.818, 19.459], [9.763, 6.844, 14.151], [10.554, 6.304, 16.765], [0.812, 4.432, 23.693], [9.562, 7.197, 21.927], [9.168, 8.575, 17.89], [7.815, 6.876, 23.747], [7.681, 6.648, 16.499], [7.812, 3.066, 22.219], [2.562, 7.195, 21.934], [2.738, 8.947, 17.85], [4.31, 8.314, 22.224], [9.582, 4.561, 19.698], [7.812, 9.684, 23.695], [0.81, 9.681, 23.691], [7.827, 3.364, 20.189], [2.562, 1.945, 21.932], [1.817, 4.759, 14.726], [4.28, 8.532, 19.958], [4.31, 6.874, 23.752], [6.175, 4.485, 19.587], [9.563, 1.948, 21.932], [2.224, 0.939, 17.779], [6.516, 3.719, 17.869], [4.168, 7.525, 18.065], [4.311, 3.065, 22.222], [7.474, 7.363, 18.456], [3.098, 5.969, 18.258], [2.617, 10.035, 19.571], [2.561, 5.725, 23.326], [6.061, 4.48, 21.738], [4.311, 1.625, 23.748], [4.313, 9.683, 23.697], [2.384, 4.59, 19.457], [7.811, 1.626, 23.746], [9.559, 9.725, 21.737], [0.675, 0.538, 19.759], [9.724, 9.604, 19.668], [9.563, 4.474, 21.736], [0.812, 1.623, 23.751], [0.774, 3.117, 20.064], [0.554, 4.544, 16.232], [5.728, 6.396, 18.785], [9.561, 5.728, 23.319], [7.854, 0.381, 19.1], [0.813, 8.311, 22.219], [2.564, 4.474, 21.741], [0.498, 8.919, 15.222], [8.876, 2.235, 13.771], [9.434, 7.688, 15.924], [6.277, 9.094, 17.933], [7.016, 1.348, 13.069], [6.039, 10.104, 19.707], [4.672, 5.885, 13.737], [4.823, 7.578, 16.049], [4.34, 0.605, 19.65], [5.284, 7.707, 12.416], [2.107, 7.706, 13.316], [4.605, 9.831, 15.493], [9.963, 0.585, 17.303], [2.74, 5.879, 13.512], [9.546, 3.686, 15.277], [6.123, 3.445, 13.231], [7.418, 1.521, 16.169], [1.311, 10.166, 16.593]]}, "run_times": ["melt and quench of 2 cells with the learned potential PET-MAD, 64 runs (162 atoms): 2,588 to 4,811 s each on 4 vCPUs (AMD EPYC, Intel Xeon).", "r²SCAN relaxation, 127 runs (162 atoms): 123 to 1,212 s each on 16 vCPUs (AMD EPYC, Intel Xeon).", "HSE06 single point, 3 runs (162 atoms): 427 to 565 s each on 16 vCPUs (AMD EPYC)."]}